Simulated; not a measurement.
{"formula": "K4In2Si8O21", "space_group": "P2_1/c", "property": "band gap under pressure", "method": {"name": "r²SCAN, from cells of slightly less and more volume with the shape and atoms relaxed, at 0 K", "program": "dft", "known_error": "In our tests of r²SCAN on nine mostly stiff crystals without moments, the gap's dE/d ln V was on average 1.0 eV from the measured one and its dE/dP 7 meV per GPa, though a soft crystal's error per GPa can be many times that."}, "notes": ["The remaining notes are on the crystal's structure and ground state.", "The gap in r²SCAN is typically 20 to 30% too narrow, by our tests."], "structure": {"cell": {"a": 8.393, "b": 11.544, "c": 13.405, "beta": 128.36}, "sites": [["K", "4e", 0.2793, 0.1426, 0.7949], ["K", "4e", 0.2994, 0.5323, 0.8069], ["In", "4e", 0.24, 0.6668, 0.0408], ["Si", "4e", 0.1128, 0.6734, 0.2866], ["Si", "4e", 0.188, 0.542, 0.5042], ["Si", "4e", 0.2069, 0.1311, 0.4981], ["Si", "4e", 0.4759, 0.1639, 0.1653], ["O", "2a", 0, 0, 0], ["O", "4e", 0.0604, 0.1493, 0.5346], ["O", "4e", 0.0994, 0.5608, 0.3564], ["O", "4e", 0.1056, 0.1815, 0.3543], ["O", "4e", 0.1579, 0.7091, 0.8607], ["O", "4e", 0.2878, 0.0028, 0.5089], ["O", "4e", 0.2833, 0.6412, 0.2684], ["O", "4e", 0.297, 0.6534, 0.5905], ["O", "4e", 0.3476, 0.0654, 0.0549], ["O", "4e", 0.4122, 0.2118, 0.5938], ["O", "4e", 0.4608, 0.1535, 0.2778]], "relaxed_in": "r²SCAN", "starting_structure": "a measured one from the Crystallography Open Database"}, "values": {"gap_slope_with_pressure_meV_per_GPa": 52.7, "gap_slope_with_log_volume_eV": -2.56, "least_direct_gap_slope_with_log_volume_eV": -3.57, "hydrostatic_bulk_modulus_GPa": 48.7}, "ground_state": {"method": "r²SCAN", "program": "dft", "energy_above_hull_meV_per_atom": 0, "band_gap_eV": 4.59, "magnetic_order": "none"}, "notes_on_the_results": {"notes": ["With 2% less and more volume (steps of 0.02 in ln V), and the shape and atoms relaxed, the pressure changes by +1.02 and −0.93 GPa, which is a bulk modulus of 48.7 GPa. Each 1% of volume changes a by 0.56%, b by 0.13% and c by 0.62%, and the angles too.", "The r²SCAN gap changes by +51 meV when squeezed and by −51 meV when stretched, so dE/d ln V is −2.56 eV and dE/dP is 52.7 meV per GPa.", "The least direct gap changes by +72 meV when squeezed and by −71 meV when stretched, so its dE/d ln V is −3.57 eV and its dE/dP is 73.3 meV per GPa."]}, "run_times": {"this_property": ["r²SCAN relaxation in a fixed cell, 7 runs (70 atoms, 54 k-points): from 92 s (3 steps) to 3.0 min (6 steps) on 16 vCPUs (Intel Xeon), summing to 16 min.", "r²SCAN single point with band energies, 3 runs (70 atoms, 12 k-points, bands at 23 k-points): 32 to 56 s each on 16 vCPUs (Intel Xeon), summing to 2.2 min.", "Together these used 4.9 vCPU-hours."]}}